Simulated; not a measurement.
{"formula": "K2LiAlF6", "space_group": "Fm-3m", "property": "electronic permittivity and Born charges", "method": {"name": "HSE06 perturbation theory, with the ions held, on the structure from r²SCAN", "program": "dft", "known_error": "In our tests of HSE06 on 19 crystals without moments, the electronic permittivity was typically 2% from the measured one, and at worst 35% too low."}, "notes": ["The indices and the reflectance, at normal incidence, hold well below the gap and above the vibrations, and the polarisability is by Clausius and Mossotti's relation.", "Tensors have x along a and y in the plane of a and b, and a Born tensor is that of the atom at its site's listed position, with a row for each direction of the field.", "The structure's stability wasn't tested in HSE06.", "The remaining notes are on the crystal's structure and ground state.", "The gap of a halide in r²SCAN is typically 25 to 35% too narrow, by our tests."], "values": {"electronic_permittivity": 1.99, "refractive_index": 1.41, "principal_refractive_indices": [1.412, 1.412, 1.412], "birefringence": 0.0, "reflectance_below_the_gap": 0.029, "electronic_polarisability_Å3_per_formula_unit": 7.1, "electronic_permittivity_tensor": [[1.99, 0, 0], [0, 1.99, 0], [0, 0, 1.99]], "born_charges_e": [{"site": "K", "mean": 1.18}, {"site": "Li", "mean": 1.15}, {"site": "Al", "mean": 2.77}, {"site": "F", "mean": -1.05, "tensor": [[-1.29, 0, 0], [0, -0.93, 0], [0, 0, -0.93]]}]}, "measured": ["Measured on K2LiAlF6 (phase not stated): refractive index 1.391 (single crystal, at 589 nm, in the basal plane).", "Measured on LiK2AlF6 (phase not stated): refractive index 1.39 (at 589 nm, least principal value).", "Measured on K2LiAlF6 (phase not stated): refractive index 1.39 (single crystal, at 589 nm, along c)."], "structure": {"cell": {"a": 7.816}, "sites": [["K", "8c", 0.25, 0.25, 0.25], ["Li", "4a", 0, 0, 0], ["Al", "4b", 0.5, 0.5, 0.5], ["F", "24e", 0.2671, 0, 0]], "relaxed_in": "r²SCAN", "starting_structure": "a measured one from the Crystallography Open Database"}, "ground_state": {"method": "r²SCAN", "program": "dft", "energy_above_hull_meV_per_atom": 0, "magnetic_order": "none"}, "run_times": {"this_property": ["HSE06 single point (10 atoms, 3×3×3 k-mesh): 7 s on 16 vCPUs (AMD EPYC).", "HSE06 DFPT permittivity and Born charges with their ground state (10 atoms, 3×3×3 k-mesh, further k-points of its own for the field's response): 17 s on 16 vCPUs (AMD EPYC).", "Together these used 6.4 vCPU-minutes."]}}